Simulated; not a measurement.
{"material": "Fm-3m TaN(100) on P4/mmm MnAl(001)", "family": "joints between two conductors", "design": {"substrate": "MnAl", "film": "TaN Fm-3m", "fit": 1}, "method": "One abrupt interface between two stoichiometric slabs in vacuum, at 0 K, with the film strained to the substrate. Indices are on the axes of each space group's standard setting. Each crystal was relaxed beforehand in r²SCAN+rVV10 in VASP. The learned potential PET-MAD ranked its faces and endings, and with D3 chose the arrangement, and but for magnetic metals and some other magnets set the film's thinning and inner displacements and each slab's far face, which DFT holds as they are. r²SCAN+rVV10 in our DFT code (PAW, 480 eV, dipole correction) relaxed up to 6 Å on each side of the interface, and the same atoms of each slab alone, for up to three pairs of endings. The values are those of the pair with the highest work of separation less the cost of its two cuts, which is the potential's less what the bare slabs gain in DFT.", "check_against_measurements": {"summary": "The works were compared with published values for 30 pairs. The 6 pairs of solid elements, whose values rest on estimated surface energies, were 0.27 J/m² off (root mean square), but the 24 of a metal on a carbide, nitride or boride, mostly measured as liquid drops and then raised by 28% (the median by which the solid metals' calculated surface energies exceed their liquids' measured surface tensions), were 1.3 J/m² too high on average, and their differences hardly beat predicting none (1.15 against 1.26 J/m²). The work functions of 41 faces, nearly all of elements, were 0.31 eV off, and 0.11 eV too low on average. Works between other compounds, and the distance, are unchecked. About a fifth of the library was added after this comparison: most of its magnets, ordered alloys and semimetals, every crystal of over 24 atoms, and those with Pr, Nd or a noble gas.", "properties": {"work of separation": {"bar": "missed, with an error in a change of 1.18 J/m², against a bar of 0.45 and 1.44 for predicting no change", "least_change_taken_as_resolved": "1.45 J/m²"}, "contact potential": {"bar": "missed, with an error in a change of 0.41 eV, against a bar of 0.30 and 0.82 for predicting no change", "least_change_taken_as_resolved": "0.45 eV"}}}, "warnings": ["r²SCAN often makes a magnetic metal's moments too large, as it may MnAl's.", "Nothing tests how far the two crystals would react in time, or whether this interface could be grown. Other faces, endings or oxygen contents can give very different values."], "substrate": {"formula": "MnAl", "space_group": "P4/mmm", "lattice_lengths_A": [2.79, 2.79, 3.52], "face": "(001)", "cells_in_the_ending": 1, "outer_planes_before_relaxing": "Mn, Al at 1.8 Å", "on_the_relaxed_bare_face": "each element's outermost atom lies at a depth of 0.0 Å for Mn and 1.8 Å for Al", "bare_work_function_eV": 3.84}, "film": {"formula": "TaN", "space_group": "Fm-3m", "lattice_lengths_A": [4.389, 4.389, 4.389], "face": "(100)", "cells_in_the_ending": 1, "outer_planes_before_relaxing": "TaN, TaN at 2.2 Å", "on_the_relaxed_bare_face": "each element's outermost atom lies at a depth of 0.0 Å for N and 0.4 Å for Ta", "note": "The lattice lengths are the unstrained crystal's, and the bare levels the strained film's.", "bare_work_function_eV": 3.0}, "fit": "4 cells of TaN(100) on 5 of MnAl(001), with [01-1] along [120], in 38.9 Å² and 88 atoms; the film is strained by +0.5% and +0.5% in the plane and +0.1% along its normal", "values": {"work_of_separation_J_per_m2": 2.46, "shortest_distance_across_A": 2.03, "contact_potential_eV": -0.84}, "standard_errors": {}, "definitions": {"work_of_separation_J_per_m2": "The energy to part the interface into two relaxed slabs, with the film still strained.", "shortest_distance_across_A": "The shortest distance between an atom of the substrate and one of the film.", "contact_potential_eV": "The film's work function less the substrate's, on the bare faces that join."}, "search": ["the learned potential PET-MAD, with D3's dispersion, relaxed 32 placings of 2 pairs of endings, and has a work of separation of 3.76 J/m² for this one", "MnAl ends, before relaxing and in one cell of its face, in Mn, Al at 1.8 Å", "TaN ends, before relaxing and in one cell of its face, in TaN, TaN at 2.2 Å", "the potential has no spin, and was given Cr in place of Mn", "in the search, magnetic MnAl kept its bulk's structure throughout"], "other_endings": [], "bonding": "shortest distance across 2.03 Å (N–Mn, the film's atom first); contacts within 1.17 times their covalent radii and 0.7 Å of both atoms' shortest: N–Mn 2.6 per nm² at 2.03 Å, Ta–Mn 20.5 per nm² at 2.63–3.13 Å", "magnetism": ["bulk MnAl is antiferromagnetic, with 3.1 µB on Mn, which came lowest from 6 collinear starts in VASP's r²SCAN before it was relaxed, by 30 meV for each magnetic atom; longer and non-collinear orders weren't tried, and the real crystal's may differ", "in our DFT code's spheres, which differ from VASP's, its magnetic atoms nearest the interface have 3.1 to 3.4 µB on Mn, against 3.8 µB on Mn at the bare face; inside the slab they have 3.1 µB on Mn", "MnAl's cells are counted as magnetic ones, and its slab's moments needn't cancel", "with spins started as in the bulk, the joined cell has −0.2 µB, and its parts 4.7"], "moments_of_the_structures_atoms_bohr_magnetons": [0.02, -3.09, -0.0, 3.08, -0.0, -3.15, -0.01, 3.28, 0.02, -3.09, -0.0, 3.07, -0.01, -3.15, -0.0, 3.11, 0.02, -3.09, -0.0, 3.08, -0.0, -3.16, -0.01, 3.43, 0.02, -3.09, -0.0, 3.07, -0.0, -3.15, -0.0, 3.45, 0.02, -3.09, -0.01, 3.07, -0.01, -3.15, -0.02, 3.32, -0.0, -0.0, 0.0, 0.0, -0.01, 0.0, -0.0, 0.0, 0.01, -0.01, -0.13, 0.01, 0.0, 0.0, 0.0, 0.0, 0.01, -0.0, -0.0, 0.01, 0.04, -0.02, -0.15, 0.03, 0.01, 0.0, 0.0, 0.0, 0.01, 0.0, -0.01, 0.01, 0.04, -0.01, -0.11, 0.03, -0.0, 0.0, 0.0, 0.0, -0.01, 0.0, -0.0, 0.0, 0.01, -0.01, -0.11, -0.01], "structure": {"cell_A": [[2.79, 5.581, 0.0], [-5.581, 2.79, 0.0], [0.0, 0.0, 40.32]], "symbols": "Al Mn Al Mn Al Mn Al Mn Al Mn Al Mn Al Mn Al Mn Al Mn Al Mn Al Mn Al Mn Al Mn Al Mn Al Mn Al Mn Al Mn Al Mn Al Mn Al Mn Ta N Ta N Ta N Ta N Ta N Ta N Ta N Ta N Ta N Ta N Ta N Ta N Ta N Ta N Ta N Ta N Ta N Ta N Ta N Ta N Ta N Ta N Ta N Ta N", "substrate_atoms": 40, "positions_from_the_learned_potential_A": [[-1.4, 4.19, 7.31], [-2.79, 2.79, 9.07], [-1.4, 4.19, 10.83], [-2.79, 2.79, 12.59], [-1.4, 4.19, 14.35], [-2.79, 2.79, 16.11], [-1.4, 4.19, 17.87], [-2.79, 2.79, 19.63], [-1.4, 6.98, 7.31], [-2.79, 5.58, 9.07], [-1.4, 6.98, 10.83], [-2.79, 5.58, 12.59], [-1.4, 6.98, 14.35], [-2.79, 5.58, 16.11], [-1.4, 6.98, 17.87], [-2.79, 5.58, 19.63], [-4.19, 4.19, 7.31], [0.0, 0.0, 9.07], [-4.19, 4.19, 10.83], [0.0, 0.0, 12.59], [-4.19, 4.19, 14.35], [0.0, 0.0, 16.11], [-4.19, 4.19, 17.87], [0.0, 0.0, 19.63], [1.4, 4.19, 7.31], [0.0, 2.79, 9.07], [1.4, 4.19, 10.83], [0.0, 2.79, 12.59], [1.4, 4.19, 14.35], [0.0, 2.79, 16.11], [1.4, 4.19, 17.87], [0.0, 2.79, 19.63], [-1.4, 1.4, 7.31], [0.0, 5.58, 9.07], [-1.4, 1.4, 10.83], [0.0, 5.58, 12.59], [-1.4, 1.4, 14.35], [0.0, 5.58, 16.11], [-1.4, 1.4, 17.87], [0.0, 5.58, 19.63], [-1.48, 1.32, 32.65], [-0.78, 6.21, 33.01], [-0.71, 6.28, 30.73], [-1.41, 1.4, 30.49], [-1.45, 1.33, 28.28], [-0.75, 6.21, 28.48], [-0.58, 6.23, 26.25], [-1.35, 1.62, 26.24], [-1.48, 1.27, 24.16], [-0.78, 6.17, 24.01], [-0.71, 6.45, 21.68], [-1.37, 1.37, 22.13], [-0.08, 4.11, 32.65], [-2.17, 3.42, 33.01], [-2.11, 3.49, 30.73], [-0.01, 4.19, 30.49], [-0.05, 4.13, 28.28], [-2.15, 3.42, 28.48], [-2.15, 3.65, 26.25], [0.03, 4.09, 26.0], [0.07, 4.13, 23.8], [-2.03, 3.44, 24.03], [-1.94, 3.49, 21.7], [-0.01, 4.18, 21.37], [-4.27, 2.72, 32.65], [2.01, 4.81, 33.01], [2.08, 4.89, 30.73], [-4.2, 2.8, 30.49], [-4.24, 2.73, 28.28], [2.04, 4.82, 28.48], [2.05, 5.03, 26.25], [-4.15, 2.7, 25.99], [-4.12, 2.78, 23.8], [2.18, 4.84, 24.01], [1.92, 4.84, 21.69], [-4.21, 2.79, 21.36], [-2.87, 5.51, 32.65], [0.62, 2.02, 33.01], [0.68, 2.1, 30.73], [-2.8, 5.59, 30.49], [-2.84, 5.52, 28.28], [0.64, 2.02, 28.48], [0.84, 2.05, 26.25], [-2.75, 5.8, 26.14], [-2.88, 5.47, 24.04], [0.6, 2.01, 24.05], [0.74, 1.94, 21.71], [-2.76, 5.58, 21.8]], "relaxed_positions_A": [[-1.4, 4.19, 7.31], [-2.79, 2.79, 9.07], [-1.4, 4.19, 10.83], [-2.79, 2.79, 12.59], [-1.4, 4.19, 14.35], [-2.79, 2.8, 16.13], [-1.43, 4.2, 17.91], [-2.82, 2.73, 19.61], [-1.4, 6.98, 7.31], [-2.79, 5.58, 9.07], [-1.4, 6.98, 10.83], [-2.79, 5.58, 12.59], [-1.4, 6.98, 14.35], [-2.8, 5.58, 16.1], [-1.42, 6.94, 17.9], [-2.78, 5.55, 19.94], [-4.19, 4.19, 7.31], [0.0, 0.0, 9.07], [-4.19, 4.19, 10.83], [0.0, 0.0, 12.59], [-4.19, 4.19, 14.35], [0.0, 0.0, 16.12], [-4.17, 4.22, 17.92], [0.04, 0.05, 19.67], [1.4, 4.19, 7.31], [0.0, 2.79, 9.07], [1.4, 4.19, 10.83], [0.0, 2.79, 12.59], [1.4, 4.19, 14.35], [0.0, 2.79, 16.12], [1.43, 4.17, 17.91], [-0.07, 2.85, 19.68], [-1.4, 1.4, 7.31], [0.0, 5.58, 9.07], [-1.4, 1.4, 10.83], [0.0, 5.58, 12.59], [-1.4, 1.4, 14.35], [0.0, 5.57, 16.13], [-1.38, 1.4, 17.88], [0.06, 5.57, 19.6], [-1.46, 1.27, 32.9], [-0.76, 6.15, 33.25], [-0.7, 6.23, 30.98], [-1.4, 1.35, 30.73], [-1.43, 1.28, 28.52], [-0.74, 6.16, 28.72], [-0.59, 6.16, 26.48], [-1.34, 1.51, 26.45], [-1.52, 1.2, 24.35], [-0.83, 6.19, 24.23], [-0.71, 6.42, 21.99], [-1.39, 1.34, 22.3], [-0.07, 4.06, 32.9], [-2.16, 3.36, 33.25], [-2.1, 3.44, 30.98], [-0.0, 4.14, 30.73], [-0.04, 4.07, 28.52], [-2.13, 3.36, 28.72], [-2.27, 3.53, 26.5], [-0.1, 4.0, 26.34], [0.03, 4.16, 24.16], [-2.04, 3.4, 24.29], [-2.02, 3.44, 22.02], [-0.07, 4.1, 21.94], [-4.25, 2.66, 32.9], [2.03, 4.76, 33.25], [2.09, 4.83, 30.98], [-4.19, 2.74, 30.73], [-4.22, 2.67, 28.52], [2.05, 4.76, 28.72], [1.94, 4.9, 26.49], [-4.28, 2.61, 26.32], [-4.14, 2.79, 24.12], [2.19, 4.81, 24.29], [1.85, 4.8, 22.06], [-4.27, 2.73, 21.86], [-2.86, 5.45, 32.9], [0.63, 1.97, 33.25], [0.69, 2.04, 30.98], [-2.79, 5.53, 30.73], [-2.83, 5.47, 28.52], [0.66, 1.97, 28.72], [0.83, 1.99, 26.5], [-2.74, 5.68, 26.32], [-2.92, 5.43, 24.16], [0.54, 2.04, 24.31], [0.75, 1.88, 22.06], [-2.78, 5.57, 21.97]], "largest_force_eV_per_A": 0.065}, "notes_on_the_results": {"warnings": ["The MnAl that is made as a ferromagnet has extra Mn (Fang et al., Sci. Rep. 8, 2525), which this crystal lacks."]}, "run_times": ["structure search with the learned potential PET-MAD and D3 (88 atoms): 191 s on 16 vCPUs (AMD EPYC).", "r²SCAN+rVV10 relaxation of a slab in our DFT code, 4 runs (40 to 88 atoms): 24 to 1,224 s each on 16 vCPUs (AMD EPYC).", "r²SCAN+rVV10 single point of a slab in our DFT code (88 atoms): 261 s on 60 vCPUs (Intel Xeon).", "r²SCAN+rVV10 single point of a slab in our DFT code, 2 runs (40 to 48 atoms): 20 to 47 s each on 16 vCPUs (AMD EPYC)."]}